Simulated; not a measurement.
{"formula": "HfTi2As2", "space_group": "P4/mbm", "property": "optical response and colour of a metal", "method": {"name": "r²SCAN", "program": "our DFT code", "known_error": "In our tests on 21 metals, its reflectance near 633 nm missed the measured one by 4 percentage points in the median, but by 19 to 28 in copper, TiN and AuAl₂, and in an earlier test by 38 in VN."}, "notes": ["The spectrum is that of independent particles, without local fields or spin–orbit coupling. The free electrons' damping isn't calculated, but taken as 0.1 eV. The transitions between bands are smeared by 0.1 eV, and their lifetimes, which would smooth peaks and dips, are left out.", "A reflectance is a flat surface's at normal incidence, and the colour is that of its mirror reflection in daylight. They and ε are means over polarisations. The film is free-standing and has that mean ε, and the sunlight is AM1.5G. The sphere is far smaller than the wavelength, and a value for a range is a mean over photon energy.", "The lowest plasmon is taken as the first energy at which ε₁ rises through zero with an ε₂ under 2, or under 5 if that zero is sharp. The strongest peak of energy loss can lie far higher. Over 8 eV ε₁ often grazes zero, so the plasmon can be many eV wide, and another zero could have counted. Its energy hasn't been tested against measurement."], "values": {"unscreened_plasma_energy_of_free_electrons_eV": 2.52, "least_unscreened_plasma_energy_over_polarisations_eV": 2.4, "polarisation_of_plasmon_and_onset": "none, as they are those of the mean ε", "lowest_plasmon_eV": 19.58, "interband_onset_eV": null, "reflectance_percent": {"450 nm": 44, "550 nm": 49, "633 nm": 55, "650 nm": 55}, "permittivity_at_633_nm": {"ε1": -0.17, "ε2": 21}, "interband_ε2": {"0.5 eV": 60, "0.75 eV": 47, "1 eV": 36, "1.25 eV": 33, "1.5 eV": 26, "2 eV": 20, "3 eV": 14, "5 eV": 9.9}, "plasmonic_quality_−ε1/ε2_at_633_nm": 0.01, "colour_CIELAB": {"L*": 76, "a*": 3, "b*": 6, "C*": 6}, "sunlight_absorbed_by_an_opaque_piece_percent": 45, "daylight_through_a_10_nm_film_percent": 26, "width_of_hyperbolic_range_eV": 0.0, "absorption_of_a_small_sphere_in_water_um2_per_um3": {"400 to 700 nm": 15, "700 to 1350 nm": 4.7}, "mean_interband_ε2_from_800_to_2500_nm": 39}, "structure": {"cell": {"a": 7.05, "c": 3.399}, "sites": [["Hf", "2a", 0, 0, 0], ["Ti", "4h", 0.1486, 0.6486, 0.5], ["As", "4g", 0.3542, 0.8542, 0]], "relaxed_in": "r²SCAN", "starting_structure": "a calculated one from the Alexandria database"}, "ground_state": {"method": "r²SCAN", "program": "our DFT code", "energy_above_hull_meV_per_atom": 106, "magnetic_order": "none"}, "repeats": [{"of": "a metal's optical spectrum", "report": ["Where the record gives no value, any figure that this repeat has for it isn't a value either.", "Optical spectrum by independent particles, in VASP with r²SCAN, on the structure that r²SCAN relaxed in our DFT code, without local fields or spin–orbit coupling. It takes from our DFT code what the highest bands add to ε₁. The free electrons' damping isn't calculated, but taken as 0.1 eV. VASP smears the transitions by 0.25 eV, against 0.1 in our DFT code, so more of the lowest ones' absorption can show at 0.5 eV.", "The free electrons' plasma energy is 2.58 eV. The mean ε₁ first rises through zero at 0.29 eV, but with an ε₂ of 81 that is too damped to count as a plasmon. The lowest zero that is sharp, or has little loss, is the plasmon at 19.42 eV.", "The transitions between bands give a mean ε₂ of 56 at 0.5 eV, 37 at 1 eV, 20 at 2 eV, 14 at 3 eV and 10 at 5 eV. It is already over 1 at 0.3 eV, the lowest energy that is looked at, so no onset is given. A clear window, in which it stays under 1 just above the plasmon, is looked for only where the plasmon lies under 5 eV.", "At 633 nm (1.96 eV) the mean ε is 0.62 + 21i, which carries no surface plasmon at this wavelength, so that the quality −ε₁/ε₂ counts as 0, and a flat surface reflects 54%, as a mean over polarisations. By axis, ε is 1.4 + 21i across c and −0.87 + 20i along c.", "It reflects 45% at 450 nm, 50% at 550 nm and 54% at 650 nm. In daylight that is a lightness L* of 76, with a* = 2 (red is positive and green negative) and b* = 6 (yellow is positive and blue negative), for a chroma of 6.", "An opaque piece absorbs 45% of sunlight (AM1.5G), and a free film 10 nm thick, with its ε averaged over directions, would pass 26% of daylight.", "A sphere of it in water, far smaller than the wavelength, has a cross-section for absorption, in μm² for each μm³, of 15 from 400 to 700 nm and 4.7 from 700 to 1350 nm, as means over photon energy. It has no strong, clear peak between 0.5 and 5 eV, but rises to 40 by 5 eV. The sphere's plasmon needs ε₁ near −3.5 and a small ε₂.", "From 800 to 2500 nm the transitions between bands give a mean ε₂ of 39. Within that range their ε₂ is 56 at 0.5 eV, 47 at 0.75 eV, 37 at 1 eV, 31 at 1.25 eV and 27 at 1.5 eV.", "From 1.77 eV to 2.28 eV, ε₁ is negative for one polarisation and positive for another, and that is the widest of several such stretches. But to count as hyperbolic it has to be larger in size than ε₂ in both, and no such range is 0.05 eV wide. Within that stretch it comes nearest at 2.00 eV, where ε is 1.2 + 21i across c and −0.86 + 19i along c.", "These values are from the mean of the spectra on several k-meshes, whose plasma energies are 2.6, 2.6 and 2.6 eV."]}], "notes_on_the_results": {"notes": ["The free electrons' plasma energy is 2.52 eV (2.6 across c and 2.4 along c). The mean ε₁ first rises through zero at 0.28 eV, but with an ε₂ of 88 that is too damped to count as a plasmon. The lowest zero that is sharp, or has little loss, is the plasmon at 19.58 eV.", "Up to 8 eV, the mean ε₂ of the transitions between bands has a local peak of 13 at 5.5 eV. It is already over 1 at 0.3 eV, the lowest energy that is looked at, so no onset is given. A clear window, in which it stays under 1 just above the plasmon, is looked for only where the plasmon lies under 5 eV.", "At 633 nm, by axis, ε is 0.58 + 22i across c and −1.7 + 20i along c.", "The absorption of a small sphere of it in water has no strong, clear peak between 0.5 and 5 eV, but rises to 39 μm² per μm³ by 5 eV. The sphere's plasmon needs ε₁ near −3.5 and a small ε₂.", "From 4.50 eV to 4.89 eV, ε₁ is negative for one polarisation and positive for another, and that is the widest of several such stretches. But to count as hyperbolic it has to be larger in size than ε₂ in both, and no such range is 0.05 eV wide. Within that stretch it comes nearest at 4.72 eV, where ε is 2.0 + 12i across c and −0.74 + 10i along c."]}, "run_times": {"this_property": ["Our DFT code, r²SCAN single point with independent-particle optics (10 atoms, 350 k-points, 175-point k-mesh for the optics, 163 bands, k·p interpolation between the k-points): 1.9 min on 4 vCPUs (Intel Xeon)."]}}